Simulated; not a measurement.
{"formula": "Ca3Ga8", "space_group": "Immm", "property": "relaxed structure and formation energy", "method": {"name": "r²SCAN", "program": "dft", "known_error": "On alloys and other crystals with few anions or none in our tests, it missed measured formation enthalpies by 0.05 eV per atom and volumes by 1.5% on average."}, "notes": ["A learned potential took the relaxation's first steps, and DFT finished it. No distortion of lower symmetry was looked for, except any that an order of spins or orbitals brings, so the crystal may be unstable against one.", "The hull is built from a list of measured and predicted phases of these elements, in the same method. Most of those were relaxed by a learned potential and then loosely by DFT, which in a few left the potential's cell as it was.", "The states at the Fermi level are averaged over about 0.1 eV.", "A label such as Ca1 counts that element's sites, in the structure's order.", "The formation energy is relative to fcc Ca and α-Ga.", "Our list of phases has no other structure of this formula, so none was compared."], "values": {"formation_energy_eV_per_atom": -0.516, "energy_above_hull_meV_per_atom": 4, "cohesive_energy_eV_per_atom": 3.15, "band_gap_eV": 0.0, "states_at_fermi_level_per_eV_per_atom": 0.32, "unenhanced_sommerfeld_coefficient_mJ_per_K2_per_mol_of_atoms": 0.75, "density_g_per_cm3": 4.81, "volume_Å3_per_atom": 21.27, "magnetic_order": "none", "dimensions_of_bonding": 3, "is_polar": false, "nearest_neighbours_Å": {"Ga–Ga": 2.44, "Ca–Ga": 3.23}, "neighbours": {"Ca1": "12 Ga (4 at 3.23 and 8 at 3.27 Å)", "Ca2": "14 Ga at 3.25 to 3.44 Å", "Ga1": "8 Ga (2 at 2.61, 2 at 2.63 and 4 at 3.03 Å) and 4 Ca (2 at 3.42 and 2 at 3.44 Å) [distorted cuboctahedron]", "Ga2": "3 Ga (2 at 2.44 and 1 at 2.45 Å) and 6 Ca (4 at 3.27 and 2 at 3.28 Å)", "Ga3": "5 Ga (1 at 2.46, 2 at 2.61 and 2 at 2.63 Å) and 4 Ca at 3.25 Å", "Ga4": "3 Ga (2 at 2.44 and 1 at 2.46 Å) and 6 Ca (2 at 3.23 and 4 at 3.29 Å)"}, "lowest_mixture_of_other_formulas": [{"formula": "CaGa2", "space_group": "P6_3/mmc", "share_of_atoms": 0.545, "formation_energy_eV_per_atom": -0.601, "structure_is_from": "the Materials Project"}, {"formula": "CaGa4", "space_group": "I4/mmm", "share_of_atoms": 0.455, "formation_energy_eV_per_atom": -0.422, "structure_is_from": "the Materials Project"}], "energy_above_that_mixture_meV_per_atom": 4}, "structure": {"cell": {"a": 4.256, "b": 4.312, "c": 25.494}, "sites": [["Ca", "2a", 0, 0, 0], ["Ca", "4j", 0.5, 0, 0.1449], ["Ga", "4i", 0, 0, 0.2498], ["Ga", "4i", 0, 0, 0.4519], ["Ga", "4j", 0.5, 0, 0.309], ["Ga", "4j", 0.5, 0, 0.4054]], "relaxed_in": "r²SCAN", "before_relaxation": {"source": "a calculated one from the Materials Project", "space_group": "Immm", "cell": {"a": 4.268, "b": 4.298, "c": 25.509}, "sites": [["Ca", "2a", 0, 0, 0], ["Ca", "4j", 0.5, 0, 0.1458], ["Ga", "4i", 0, 0, 0.2504], ["Ga", "4i", 0, 0, 0.4517], ["Ga", "4j", 0.5, 0, 0.309], ["Ga", "4j", 0.5, 0, 0.4054]]}}, "notes_on_the_results": {"notes": ["The relaxed crystal is itself among the listed phases, one from the Materials Project, and the Materials Project or the COD lists a sample in its space group.", "No lower state came from starting with parallel or opposed spins."]}, "run_times": {"relaxation_and_ground_state": ["r²SCAN single point, 7 runs (11 atoms): from 8 s (128 k-points, light settings) to 39 s (128 k-points, spin-polarised, light settings) on 4 vCPUs (AMD EPYC), summing to 2.5 min.", "r²SCAN single point, 4 runs (22 atoms, spin-polarised, light settings): from 33 s to 75 s (both of those: 64 k-points) on 16 vCPUs (Intel Xeon), summing to 3.5 min.", "r²SCAN relaxation (11 atoms, 200 k-points, 7 steps): 35 s on 16 vCPUs (AMD EPYC).", "r²SCAN single point with band energies (11 atoms, 200 k-points, bands at 174 k-points): 11 s on 16 vCPUs (AMD EPYC).", "Together these used 78 vCPU-minutes."]}}